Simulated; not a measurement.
{"formula": "Ti2Co3Ir3", "space_group": "Pmmm", "property": "Mössbauer parameters", "of": {"nucleus": "193Ir"}, "method": {"name": "r²SCAN", "program": "dft", "known_error": "These runs use the DFT code's usual PAW data, as the ground state did."}, "notes": ["The hyperfine field rests on the calculated magnetic order, leaves out its orbital and dipolar parts, which can be as large, and isn't given as a value. It has hardly been tested at this nucleus, and may be several times off.", "Spin–orbit coupling is left out, which can move the gradients at and beside Ir. In our tests it moved some heavy elements' by next to nothing, and Bi's in Bi₂Se₃ by over half.", "The gradients are those of the magnetic state, whose order, uneven filling of the orbitals or slight distortion can give a site a gradient or an asymmetry that the structure's symmetry forbids.", "The remaining notes are on the crystal's structure and ground state.", "r²SCAN puts the magnetic metals Cr, Fe and Co too low in energy beside many of their compounds, so one that has been made can seem unstable, most of all where that element is among its competing phases.", "r²SCAN can give a metal moments that are too large, or that the real one lacks, and can choose the wrong order."], "values": {"sites": {"Ir1": {"isomer_shift_mm_per_s": 1.27, "quadrupole_splitting_mm_per_s": 1.87, "Vzz_1e21_V_per_m2": 11.0, "asymmetry": 0.79, "Vzz_axis": "along c", "contact_hyperfine_field_T": null}, "Ir2": {"isomer_shift_mm_per_s": 1.32, "quadrupole_splitting_mm_per_s": -0.74, "Vzz_1e21_V_per_m2": -4.52, "asymmetry": 0.6, "Vzz_axis": "along a", "contact_hyperfine_field_T": null}, "Ir3": {"isomer_shift_mm_per_s": 1.18, "quadrupole_splitting_mm_per_s": 2.34, "Vzz_1e21_V_per_m2": 14.6, "asymmetry": 0.47, "Vzz_axis": "along c", "contact_hyperfine_field_T": null}}, "mean_isomer_shift_mm_per_s": 1.26}, "structure": {"cell": {"a": 3.728, "b": 3.839, "c": 7.375}, "sites": [["Ti", "2q", 0, 0, 0.2502], ["Co", "1b", 0.5, 0, 0], ["Co", "2t", 0.5, 0.5, 0.2471], ["Ir", "1d", 0.5, 0, 0.5], ["Ir", "1e", 0, 0.5, 0], ["Ir", "1g", 0, 0.5, 0.5]], "relaxed_in": "r²SCAN", "starting_structure": "a calculated one from the Alexandria database"}, "ground_state": {"method": "r²SCAN", "program": "dft", "energy_above_hull_meV_per_atom": 82, "magnetic_order": "antiferromagnetic"}, "notes_on_the_results": {"notes": ["The parameters are for atoms at rest. Velocities are for the γ ray of 73 keV. The splitting has the sign of eQVzz, for the ground level's tabulated quadrupole moment Q of +751 mb (Stone, IAEA, INDC(NDS)-0833, 2021). A site's number counts its element's sites in the structure's order.", "At Ir1 the calculation gives a contact hyperfine field of size 16.9 T.", "At Ir2 the calculation gives a contact hyperfine field of zero.", "At Ir3 the calculation gives a contact hyperfine field of zero.", "By Löwdin's projections in the DFT code, Ir1's d orbitals hold 7.99 electrons, and dxy + dx²−y² − (dxz + dyz)/2 − dz² is −0.09, with z along the axis of Vzz; Ir2's d orbitals hold 8.05 electrons, and dxy + dx²−y² − (dxz + dyz)/2 − dz² is −0.01, with z along the axis of Vzz; Ir3's d orbitals hold 7.98 electrons, and dxy + dx²−y² − (dxz + dyz)/2 − dz² is −0.08, with z along the axis of Vzz. These counts move charge from anions to cations, so they compare only between sites with like neighbours, and to about 0.03 electron. A positive imbalance makes Vzz more positive, but uneven p orbitals, which aren't counted, often outweigh it.", "The isomer shift is against Ir metal, from the density at the nucleus by a straight line that is fitted to the measured shifts of 7 sites. So few sites make the known error itself unsure, and five of them are complex ions, which we calculated in salts of our own choice."]}, "run_times": {"this_property": ["r²SCAN single point with electric field gradients (16 atoms, 882 k-points, spin-polarised): 3.3 min on 16 vCPUs (Intel Xeon).", "r²SCAN single point with electric field gradients on a coarser k-mesh as a check (16 atoms, 450 k-points, spin-polarised): 1.9 min on 16 vCPUs (Intel Xeon).", "r²SCAN single point (16 atoms, 450 k-points, spin-polarised): 1.9 min on 16 vCPUs (AMD EPYC).", "Together these used 1.9 vCPU-hours."]}}